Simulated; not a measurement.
{"formula": "Mn4Pd5Au", "space_group": "C2/m", "property": "relaxed structure and formation energy", "method": {"name": "r²SCAN", "program": "dft", "known_error": "On magnetic metals in our tests, it missed measured formation enthalpies by 0.08 eV per atom and volumes by 2% on average. Its competing phases and elements may have used any of our builds. Put on one zero, their energies agreed within 0.13 meV per atom in nine of ten, but about one magnetic run in fifty ended in another state."}, "notes": ["A learned potential took the relaxation's first steps, and DFT finished it. No distortion of lower symmetry was looked for, except any that an order of spins or orbitals brings, so the crystal may be unstable against one.", "The values with spin–orbit coupling rest on a further run, with no atom moved and the spins started along c. All the others leave it out.", "The hull is built from a list of measured and predicted phases of these elements, in the same method. Most of those were relaxed by a learned potential and then loosely by DFT, which in a few left the potential's cell as it was.", "In our tests the cohesive energies of 22 transition metals missed by 0.4 eV per atom on average, and a compound carries its elements' errors in proportion.", "The states at the Fermi level are averaged over about 0.1 eV.", "A label such as Mn1 counts that element's sites, in the structure's order.", "The formation energy is relative to antiferromagnetic δ-Mn (lower in r²SCAN than its usual form), fcc Pd (ferromagnetic in r²SCAN, unlike the real metal; the moments lower that metal by about 10 meV per Pd atom) and fcc Au.", "Our list of phases has no other structure of this formula, so none was compared.", "r²SCAN can give a metal moments that are too large, or that the real one lacks, and can choose the wrong order.", "r²SCAN's large moments on Mn made several metals' volumes over 5% too large in our tests."], "structure": {"cell": {"a": 14.159, "b": 4.009, "c": 5.479, "beta": 104.45}, "sites": [["Mn", "4i", 0.2013, 0, 0.6095], ["Mn", "4i", 0.4022, 0, 0.1732], ["Pd", "2a", 0, 0, 0], ["Pd", "4i", 0.2046, 0, 0.1124], ["Pd", "4i", 0.3938, 0, 0.6749], ["Au", "2c", 0, 0, 0.5]], "relaxed_in": "r²SCAN", "before_relaxation": {"source": "a calculated one from the Alexandria database", "space_group": "C2/m", "cell": {"a": 14.305, "b": 4.112, "c": 5.497, "beta": 106.94}, "sites": [["Mn", "4i", 0.2009, 0, 0.6191], ["Mn", "4i", 0.4051, 0, 0.1601], ["Pd", "2a", 0, 0, 0], ["Pd", "4i", 0.2056, 0, 0.1176], ["Pd", "4i", 0.3907, 0, 0.6584], ["Au", "2c", 0, 0, 0.5]]}}, "values": {"formation_energy_eV_per_atom": -0.489, "energy_above_hull_meV_per_atom": 15, "cohesive_energy_eV_per_atom": 4.17, "band_gap_eV": 0.0, "states_at_fermi_level_per_eV_per_atom": 0.18, "unenhanced_sommerfeld_coefficient_mJ_per_K2_per_mol_of_atoms": 0.42, "density_g_per_cm3": 10.46, "volume_Å3_per_atom": 15.06, "magnetic_order": "antiferromagnetic", "kind_of_order_is_decided_in_this_method": true, "net_moment_μB_per_formula_unit": 0.0, "formation_energy_with_spin_orbit_eV_per_atom": -0.49, "band_gap_with_spin_orbit_eV": 0.0, "states_at_fermi_level_with_spin_orbit_per_eV_per_atom": 0.18, "dimensions_of_bonding": 3, "is_polar": false, "nearest_neighbours_Å": {"Mn–Pd": 2.66, "Pd–Au": 2.74}, "neighbours": {"Mn1": "7 Pd at 2.66 to 2.74 Å, 1 Au at 2.76 Å and 4 Mn (2 at 2.86 and 2 at 2.91 Å) [cuboctahedron]", "Mn2": "8 Pd at 2.70 to 2.80 Å, 2 Au at 2.81 Å and 2 Mn at 2.91 Å [cuboctahedron]", "Pd1": "4 Mn at 2.74 Å, 2 Au at 2.74 Å and 6 Pd (2 at 2.81 and 4 at 2.85 Å) [cuboctahedron]", "Pd2": "7 Mn at 2.67 to 2.75 Å and 5 Pd (1 at 2.81, 2 at 2.83 and 2 at 2.85 Å) [cuboctahedron]", "Pd3": "6 Mn at 2.66 to 2.80 Å, 2 Au at 2.81 Å and 4 Pd at 2.85 Å [cuboctahedron]", "Au": "6 Pd (2 at 2.74 and 4 at 2.81 Å) and 6 Mn (2 at 2.76 and 4 at 2.81 Å) [cuboctahedron]"}, "lowest_mixture_of_other_formulas": [{"formula": "Mn3Pd4Au", "space_group": "P4/mmm", "share_of_atoms": 0.7, "formation_energy_eV_per_atom": -0.492, "structure_is_from": "our own calculations"}, {"formula": "Mn11Pd12Au", "space_group": "Pmmm", "share_of_atoms": 0.3, "formation_energy_eV_per_atom": -0.532, "structure_is_from": "our own calculations"}], "energy_above_that_mixture_meV_per_atom": 15}, "notes_on_the_results": {"notes": ["Its electrons could fill whole bands, but these overlap the next by at least 1.37 eV."]}, "run_times": {"relaxation_and_ground_state": ["The learned potential PET-OMat, first guess at the structure, which DFT may not use (10 atoms): 8 s on 4 vCPUs (Intel Xeon).", "r²SCAN single point (10 atoms, 72 k-points, spin-polarised): 15 s on 4 vCPUs (AMD EPYC).", "r²SCAN single point, 33 runs (spin-polarised): from 12 s (10 atoms, 360 k-points, light settings) to 48 s (20 atoms, 192 k-points, light settings) on 16 vCPUs, summing to 14 min.", "r²SCAN relaxation, 4 runs (spin-polarised): from 18 s (10 atoms, 240 k-points, 4 steps) to 52 s (20 atoms, 140 k-points, 6 steps) on 16 vCPUs (AMD EPYC), summing to 2.4 min.", "r²SCAN single point with band energies (20 atoms, 288 k-points, bands at 232 k-points, spin-polarised): 94 s on 16 vCPUs (AMD EPYC).", "r²SCAN single point with density of states (20 atoms, 72 k-points, 576-point k-mesh for the density of states, spin-polarised): 44 s on 16 vCPUs (AMD EPYC).", "r²SCAN+SOC single point with density of states (20 atoms, 72 k-points, 576-point k-mesh for the density of states): 3.0 min on 16 vCPUs (AMD EPYC).", "Together these used 5.9 vCPU-hours."]}}